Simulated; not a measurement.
{"formula": "Fr2TlInBr6", "space_group": "Fm-3m", "property": "refractive index and optical absorption", "method": {"name": "r²SCAN+rVV10 by independent particles, moved to HSE06's gap, without excitons, local fields, phonons or spin–orbit coupling", "program": "dft", "known_error": "In our tests on 54 crystals with direct gaps over 1.2 eV, it missed the refractive index measured below the gap by 3% on average, while Abbe numbers were about a quarter too high, and absorption near the edge was often only half the measured."}, "notes": ["The onsets share the error of HSE06's gap. In our tests on 31 oxides and halides of Zn, Cd, Ga, In, Ge, Sn or Sb, HSE06's gap was nearly always narrower than the measured one, by 0.55 eV on average.", "In our tests on five halides of Tl or Pb, HSE06's gap with the coupling was 0.4 to 1.0 eV narrower than the measured one.", "Coordinates of k are in the reciprocal axes of the conventional cell.", "The remaining notes are on the crystal's structure and ground state.", "Nearly all the compounds of Fr from which the hull is built are copies of like elements' compounds, so a missing competing phase is likelier than usual.", "Without spin–orbit coupling, the gap in r²SCAN+rVV10 of a halide of Tl or Pb is typically about 10% too narrow."], "caution": "Some of these results are doubtful; see the notes after them.", "values": {"refractive_index_at_long_wavelengths": 1.98, "electronic_permittivity": 3.91, "refractive_index_at_589_nm": 2.1, "abbe_number": null, "onset_of_direct_absorption_at_1_per_μm_eV": 3.08, "onset_above_band_gap_eV": 0.78, "onset_of_direct_absorption_at_10_per_μm_eV": 3.08, "direct_absorption_at_589_nm_per_μm": 0, "efficiency_of_an_ideal_solar_cell_0.5_μm_thick_by_direct_absorption_percent": 2.6}, "structure": {"cell": {"a": 11.527}, "sites": [["Fr", "8c", 0.25, 0.25, 0.25], ["Tl", "4a", 0, 0, 0], ["In", "4b", 0.5, 0.5, 0.5], ["Br", "24e", 0.2678, 0, 0]], "relaxed_in": "r²SCAN+rVV10", "starting_structure": "a guess, made by putting other elements into another crystal's structure, with its cell estimated from like compounds, by learned potentials and a fit to DFT's volumes"}, "ground_state": {"method": "r²SCAN+rVV10", "program": "dft", "energy_above_hull_meV_per_atom": 13, "magnetic_order": "none"}, "notes_on_the_results": {"notes": ["Every transition is moved up by 0.41 eV, which makes the least direct gap 3.08 eV, as in HSE06. The band gap in HSE06 is 2.29 eV, and without phonons nothing is absorbed between the two.", "The transition across r²SCAN+rVV10's least direct gap, at a point near k = (0.69, 0.53, 0.27), is allowed: its Kane energy 2|p|²/m is 2.59 eV, as a mean over polarisations.", "Up to 10 eV, the mean ε₂, smoothed by 0.1 eV, has peaks of 4.4 at 3.2 eV, 1.3 at 4.2 eV, 3.9 at 6.4 eV and 5.2 at 8.6 eV.", "The index rises by 0.1439 from 656 to 486 nm, for an Abbe number of 7.6, which doesn't count, since with phonons the crystal would absorb some of that light across its indirect gap.", "Sunlight (AM1.5G) offers 9.1 mA/cm² above the band gap of 2.29 eV, of which a film 500 nm thick on a mirror, with no reflection at its front, absorbs 1.5 by direct transitions. With only the radiative loss of a perfect absorber with that gap, a film's efficiency would be 2.6%. With so indirect a gap a real film also absorbs with a phonon's help, as silicon does, and could be far more efficient.", "Spin–orbit coupling, which is left out, narrows the least direct gap by 0.09 eV, and may move the onsets by as much."]}, "run_times": {"this_property": ["HSE06 single point with band energies (10 atoms, 3×3×3 k-mesh, bands at 4 k-points): 20 s on 16 vCPUs (Intel Xeon).", "r²SCAN+rVV10 single point with independent-particle optics, 2 runs (10 atoms, 4×4×4 k-mesh): 24 s (1 k-point for the optics, 26 empty bands) and 2.5 min (65 empty bands, k·p interpolation between the k-points) on 4 vCPUs (AMD EPYC).", "Together these used 17 vCPU-minutes."]}}